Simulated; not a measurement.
{"formula": "BaAg2P2", "space_group": "I4/mmm", "property": "plasma frequency and Fermi velocity", "method": {"name": "r²SCAN", "program": "The DFT code and BoltzTraP2 26.3.1", "known_error": "In our tests on 28 metals, its plasma frequencies missed the measured ones by 13% in the median and were mostly too high, most of all in the magnets Fe and FeSn, at 1.7 and 2.6 times the measured."}, "notes": ["BoltzTraP2 interpolated the bands from 1221 irreducible k-points. The sums over the Fermi surface are at 300 K, without spin–orbit coupling. The plasma frequency is Drude's, unscreened. All electrons are taken to have one mean free path λ, which isn't calculated. Correlations that make electrons heavier are left out."], "values": {"plasma_frequency_eV": 2.04, "rms_fermi_velocity_1e5_m_per_s": 4.97, "resistivity_times_mean_free_path_1e-16_ohm_m2": 61.7, "lowest_plasma_frequency_eV": 1.87, "highest_plasma_frequency_eV": 2.12, "resistivity_times_mean_free_path_along_best_axis_1e-16_ohm_m2": 57.4, "resistivity_times_mean_free_path_along_worst_axis_1e-16_ohm_m2": 72.9}, "structure": {"cell": {"a": 4.529, "c": 10.424}, "sites": [["Ba", "2a", 0, 0, 0], ["Ag", "4d", 0, 0.5, 0.25], ["P", "4e", 0, 0, 0.39]], "relaxed_in": "r²SCAN", "starting_structure": "a calculated one from the Open Quantum Materials Database"}, "ground_state": {"method": "r²SCAN", "program": "dft", "energy_above_hull_meV_per_atom": 66, "magnetic_order": "none"}, "notes_on_the_results": {"notes": ["The plasma frequency is 2.12 eV in the ab plane and 1.87 along c, with a root mean square of 2.04. On their own k-mesh, these sums have 0.14 states per eV and atom at the Fermi level.", "The resistivity times λ is 57.4 × 10⁻¹⁶ Ω m² in the ab plane and 72.9 along c, with a harmonic mean of 61.7."]}, "run_times": {"this_property": ["r²SCAN single point with band energies, 5 runs (5 atoms, 400 k-points): from 16 s to 35 s (both of those: bands at 320 k-points) on 4 vCPUs (Intel Xeon), summing to 2.0 min.", "r²SCAN single point with band energies, 2 runs (5 atoms, 400 k-points): 6 s (bands at 444 k-points) and 9 s (bands at 1,221 k-points) on 16 vCPUs (AMD EPYC).", "BoltzTraP2, band interpolation and Boltzmann transport, 4 runs (5 atoms, 4 bands): from 4 s (180 irreducible k-points) to 12 s (1,221 irreducible k-points) on 4 vCPUs (AMD EPYC), summing to 27 s.", "Together these used 14 vCPU-minutes."]}}